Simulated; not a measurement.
{"formula": "SrMg3TiN4", "space_group": "Cm", "property": "spin–orbit splittings at the band edges", "method": {"name": "r²SCAN with spin–orbit coupling", "program": "dft", "known_error": "In our tests on 11 semiconductors with no atom heavier than tellurium, r²SCAN's split-off energies were typically 5% under the measured ones (in Carrier and Wei, arXiv:cond-mat/0403409), while its gaps are usually too narrow, and its spin splittings have had only one test against measurement (Sakano et al., arXiv:1205.3005)."}, "notes": ["The bands, and so the gap, were made self-consistent with spin–orbit coupling, with no atom moved.", "Coordinates of k are in the reciprocal axes of the conventional cell.", "The remaining notes are on the crystal's structure and ground state.", "The gap in r²SCAN is typically 20 to 30% too narrow, by our tests."], "structure": {"cell": {"a": 11.71, "b": 3.438, "c": 8.337, "beta": 134.07}, "sites": [["Sr", "2a", 0, 0, 0], ["Mg", "2a", 0.1741, 0, 0.8271], ["Mg", "2a", 0.366, 0, 0.5538], ["Mg", "2a", 0.8147, 0, 0.1869], ["Ti", "2a", 0.6309, 0, 0.4469], ["N", "2a", 0.2095, 0, 0.6151], ["N", "2a", 0.4136, 0, 0.1782], ["N", "2a", 0.5907, 0, 0.8559], ["N", "2a", 0.7439, 0, 0.3594]], "relaxed_in": "r²SCAN", "starting_structure": "a calculated one, made by putting other elements into a structure from the Materials Project or the Crystallography Open Database and relaxing it with the learned potential PET-OMat"}, "values": {"r²SCAN_gap_without_the_coupling_eV": 2.71, "r²SCAN_gap_with_the_coupling_eV": 2.7, "valence_top_at": "near k = (0, 0.17, 0)", "conduction_bottom_at": "near k = (0.24, 0.43, −0.34)", "valence_spin_splitting_meV": 2, "conduction_spin_splitting_meV": 19}, "ground_state": {"method": "r²SCAN", "program": "dft", "energy_above_hull_meV_per_atom": 35, "magnetic_order": "none"}, "notes_on_the_results": {"notes": ["Without the coupling, neither edge is a threefold level that lies clear of the other bands, so no split-off energy is given.", "Spins at the valence edge: the band's two branches lie 1.8 meV apart. The edge is a valley away from the k-points at which time reversal makes them meet, so it has no linear coefficient.", "Spins at the conduction edge: the band's two branches lie 19 meV apart. The edge lies 0.187 Å⁻¹ from the zone-boundary point k = (0.5, 0.5, −0.5), where time reversal makes them meet, and 50 meV lower than the band there. That is more than the splitting, so the edge has been moved by something else, and no linear coefficient describes it. Close to that point the band's branches part by 2αk, with α of 0.09 eV Å roughly along [0 3 −1] and next to nothing across it, which doesn't count as the edge's.", "The remaining notes are on the crystal's structure and ground state.", "The crystal lies 35 meV per atom above another structure of this formula, one built by analogy with a form of SrMg₃SiN₄, in space group I4_1/a."]}, "run_times": {"this_property": ["r²SCAN+SOC single point with band energies (9 atoms, 81 k-points, with a search for the band edges over many further k-points): 17 s on 16 vCPUs (AMD EPYC)."]}}